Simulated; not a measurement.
{"step": "CH2N* → HCN* + H*", "face": "NbSi₂(10-12)", "about": "Part of a network of reactions for the thermal atomic layer deposition of NbSi2 on itself. The slab was cut from the crystal at rev-vdW-DF2's lattice (a = 4.810, c = 6.607 Å), and is 7.6 Å thick, with its lowest 52% of atoms held and Si outermost. In rev-vdW-DF2 it had the lowest surface energy, by only 1 to 3%, of 24 endings of 6 low-index faces that aren't polar, each in its smallest cell, at chemical potentials midway between those of the film's equilibria with its two neighbouring solids. In rev-vdW-DF2's tests of this slab with Cl, CO and an adatom, a finer k-mesh than the energies' moved an energy of adsorption by up to 0.006 eV (0.5%), a wider cell (where the site was the same) by 0.01 eV (1.0%), and more held layers by 0.03 eV (2.5%), where the percentages are of those energies' mean size.", "method": "Plane-wave PAW DFT in our DFT code. rev-vdW-DF2 made the structures and vibrations, from starts that learned potentials proposed, and r²SCAN+rVV10, optB88-vdW and RPBE are single points on those structures. optB88-vdW is close kin to rev-vdW-DF2, so their agreement shows little, and RPBE has no dispersion, so it binds large fragments too weakly. A star marks what is adsorbed. Each fragment is alone in its cell on a clean face, where a film that grows is crowded and rough. Energies are electronic, with no zero-point energy unless they say so. The slab is Nb27Si60, with its lowest 45 atoms held, in a cell of 1.53 nm² by 22.5 Å, with a dipole correction. Its k-mesh is 2×2 shifted for structures and 3×3 shifted for energies, which are extrapolated from a Gaussian smearing of 0.2 eV. Each energy had a search for lower electronic states. rev-vdW-DF2's also tested for a magnet, and the other methods have spin only where it found one. Wavenumbers are with the slab held still, so by the reduced mass the stretch of a bond to one of its atoms is too low, by up to about half where that atom is much the lighter. Reactants and products are each at their lowest found, and apart, from runs that aren't among those timed here. Atoms count as bonded within 1.22 times the sum of their covalent radii plus 0.1 Å, and hollows of different stacking aren't told apart.", "search": "The learned potential PET-MAD began 18 scans and 40 guesses with the bonds half made, and refined the lowest, which it also tried at 24 other places. Another learned potential climbed from 32 copies of the lowest tops. DFT tried 4 of the lowest paths, and a lower one may exist. Moves between sites and conformers are taken to be faster than the step. One calculator jumped between all these structures, which is the likely cause of any warning on its trajectory's energy.", "known_errors": ["Against 15 barriers of small molecules on Ru, Rh, Ir and NiAl, derived from measurements (three are those of functionals that match molecular beams, one of them RPBE), the mean absolute error was 0.41 eV (46% of the mean size) in rev-vdW-DF2, 0.50 (55%) in r²SCAN+rVV10, 0.35 (39%) in optB88-vdW and 0.16 (18%) in RPBE. On average rev-vdW-DF2 put the 7 from the gas 0.56 eV (77%) too low, the 5 splittings on the surface 0.29 eV (31%) too low and the 3 recombinations 0.28 eV (22%) too high. In rev-vdW-DF2, 29 differences between them of over 0.2 eV (0.87 on average) were 58% off, and 86% had the right sign. So rev-vdW-DF2 missed our pass mark (0.2 eV and 25%, with differences under 50% off and 85% right in sign). RPBE met it. Trends between faces are barely tested. No measured case had a halogen, a precursor or a large ligand, or was on Mo or a silicide.", "A random 162 steps were searched again on PET-MAD alone, about three times as hard and from another seed. In rev-vdW-DF2 its top was over 0.1 eV lower (about 14% of a typical barrier) in 24, and that much higher in 11. Only 10 of the lower ones were converged saddles that lead to the products, and those were at most 0.5 eV lower.", "As a test of the program alone, VASP made r²SCAN+rVV10 single points on the same structures for 1099 steps of smaller fragments without spin. Its barriers differed from our DFT code's by a mean 0.004 eV (0.6% of their mean size), and by at most 0.03."], "outcome": "The top is a saddle that was converged on DFT's forces, with a negative curvature along its mode. DFT relaxations from its two sides gave the structures before and after it. Those could stop at 0.05 eV/Å, so either may be a shelf and no true minimum.", "top_above_the_reactants_eV": {"rev-vdW-DF2": 1.3, "r²SCAN+rVV10": 1.32, "optB88-vdW": 1.39, "RPBE": 1.21, "range": "0.18 eV, 14% of their mean size (0.09 eV without RPBE)"}, "reaction_energy_eV": {"rev-vdW-DF2": 0.07, "r²SCAN+rVV10": -0.01, "optB88-vdW": 0.11, "RPBE": 0.1, "range": "0.12 eV, of values near zero (0.12 eV without RPBE)", "signs": "too near zero to tell"}, "rates": {"about": "By transition-state theory, at kT/h over the highest in free energy of the top and the two sides, with no tunnelling, diffusion or count of equivalent paths. Where two fragments meet, a constant is per site, and is to be multiplied by both coverages. The adsorbate's atoms vibrate harmonically on a rigid slab, with imaginary modes and those under 50 cm⁻¹ raised to that, which understates the entropy of what is loosely bound.", "°C": [200, 300, 400], "forward": {"rev-vdW-DF2_zero_point_change_to_the_top_eV": -0.16, "rev-vdW-DF2_prefactor_over_the_top_at_300_°C_per_s": "6.7e+12", "log10_rate_constant_per_s": {"rev-vdW-DF2": [0.7, 2.8, 4.4], "r²SCAN+rVV10": [0.5, 2.7, 4.3], "optB88-vdW": [-0.3, 2.1, 3.7], "RPBE": [1.6, 3.6, 5.0], "range": [1.9, 1.5, 1.3], "range_without_RPBE": [1.0, 0.7, 0.7]}}, "backward": {"rev-vdW-DF2_zero_point_change_to_the_top_eV": -0.06, "rev-vdW-DF2_prefactor_over_the_top_at_300_°C_per_s": "1.5e+13", "log10_rate_constant_per_s": {"rev-vdW-DF2": [0.6, 2.9, 4.5], "r²SCAN+rVV10": [-0.4, 2.0, 3.7], "optB88-vdW": [0.2, 2.5, 4.2], "RPBE": [1.9, 4.0, 5.4], "range": [2.3, 2.0, 1.7], "range_without_RPBE": [1.0, 0.9, 0.8]}}}, "in_rev-vdW-DF2": {"apart": {"CH2N*": "C to 1 Nb; N to 2 Nb and 1 Si", "HCN*": "C to 1 Nb and 1 Si; N to 1 Nb and 2 Si", "H*": "H to 1 Nb and 1 Si"}, "along_the_path": {"before": {"eV_against_the_top_on_the_structures_mesh": -0.53, "parting_C1–H3_Å": 1.1, "bonded": "C to 1 Nb; N to 1 Nb and 1 Si"}, "top": {"eV_against_the_top_on_the_structures_mesh": 0.0, "parting_C1–H3_Å": 1.58, "bonded": "C to 1 Nb and 1 Si; H to 1 Nb; N to 1 Nb and 1 Si"}, "after": {"eV_against_the_top_on_the_structures_mesh": -0.34, "parting_C1–H3_Å": 2.37, "bonded": "C to 1 Nb and 1 Si; H to 2 Nb; N to 1 Nb and 1 Si"}}, "at_the_top": {"bonds_to_the_slab_Å": {"C1–Si(s)": [1.98], "C1–Nb(s)": [2.33], "H3–Nb(s)": [1.88], "N4–Si(s)": [1.74], "N4–Nb(s)": [2.29]}, "own_bonds_Å": {"C1–H2": 1.1, "C1–N4": 1.35}, "bader_charge_e": -1.79, "bader_charges_e": {"C1": -0.16, "H2": 0.09, "H3": -0.19, "N4": -1.52}, "work_function_eV": {"clean": 4.98, "with_it": 4.78}, "d_band_centre_of_the_bonded_atoms_when_clean_eV": 0.61, "largest_move_of_a_slab_atom_Å": 0.15, "wavenumbers_cm-1": "745i 280 303 367 494 530 597 908 1141 1218 1501 2977", "structure_Å": "C1 0.00 0.00 1.04; H2 -0.22 -0.43 2.03; H3 -0.87 -1.19 0.48; N4 -0.56 1.19 0.70; Nb(s) -0.87 -0.18 -1.11; Si(s) 1.59 -0.66 0.08; Si(s) 0.09 2.40 -0.38"}}, "doubts": ["Some of these results are doubtful; see the notes after them."], "notes_on_the_results": {"doubts": ["CH2N* moves an atom of the slab by 0.77 Å, so it doesn't simply lie on the face as that was cut."]}, "run_times": ["a search for a fragment's poses with the learned potential PET-MAD (91 atoms): 229 s on 16 vCPUs (Intel Xeon).", "a search for a step's saddles with the learned potential PET-MAD (91 atoms): 692 s on 16 vCPUs (Intel Xeon).", "rev-vdW-DF2 search for a saddle and its ends in our DFT code, with the learned potential PET-MAD choosing the steps, 2 runs (91 atoms): 294 to 690 s each on 16 vCPUs (AMD EPYC).", "rev-vdW-DF2 relaxation of a slab in our DFT code (87 atoms): 33 s on 16 vCPUs (AMD EPYC).", "rev-vdW-DF2 single point on a slab in our DFT code, with a search for lower electronic states, 3 runs (87 to 91 atoms): 16 to 189 s each on 16 vCPUs (AMD EPYC).", "r²SCAN+rVV10 single point on a slab in our DFT code, with a search for lower electronic states, 2 runs (87 to 91 atoms): 126 to 181 s each on 16 vCPUs (AMD EPYC).", "optB88-vdW single point on a slab in our DFT code, with a search for lower electronic states, 2 runs (87 to 91 atoms): 36 to 120 s each on 16 vCPUs (AMD EPYC, Intel Xeon).", "RPBE single point on a slab in our DFT code, with a search for lower electronic states, 2 runs (87 to 91 atoms): 31 to 120 s each on 16 vCPUs (AMD EPYC, Intel Xeon).", "searches for saddles and their ends with a learned potential, and not DFT (91 atoms): 23 s on one shared H100.", "rev-vdW-DF2 force constants of an adsorbate by finite differences in our DFT code (91 atoms): 1,057 s on 16 vCPUs (Intel Xeon)."]}